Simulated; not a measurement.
{"formula": "K7CaY2B15O30", "space_group": "R32", "property": "relaxed structure and formation energy", "method": {"name": "r²SCAN", "program": "dft", "known_error": "On oxides and halides in our tests, it missed measured formation enthalpies by 0.07 eV per atom and volumes by 1% on average. Its competing phases and elements may have used any of our builds. Put on one zero, their energies agreed within 0.13 meV per atom in nine of ten, but about one magnetic run in fifty ended in another state."}, "notes": ["A learned potential took the relaxation's first steps, and DFT finished it. No distortion of lower symmetry was looked for, except any that an order of spins or orbitals brings, so the crystal may be unstable against one.", "The hull is built from a list of measured and predicted phases of these elements, in the same method. Most of those were relaxed by a learned potential and then loosely by DFT, which in a few left the potential's cell as it was.", "In our tests the cohesive energies of 22 transition metals missed by 0.4 eV per atom on average, and a compound carries its elements' errors in proportion.", "A label such as K1 counts that element's sites, in the structure's order.", "Our list of phases has no other structure of this formula, so none was compared.", "The gap in r²SCAN is typically 20 to 30% too narrow, by our tests."], "values": {"formation_energy_eV_per_atom": -2.741, "energy_above_hull_meV_per_atom": 2, "cohesive_energy_eV_per_atom": 6.27, "band_gap_eV": 5.02, "gap_is_direct": false, "least_direct_gap_eV": 5.04, "density_g_per_cm3": 2.47, "volume_Å3_per_atom": 13.86, "magnetic_order": "none", "dimensions_of_bonding": 3, "is_polar": false, "nearest_neighbours_Å": {"B–O": 1.33, "Y–O": 2.21, "Ca–O": 2.36, "K–O": 2.72}, "neighbours": {"K1": "6 O at 2.72 Å [6 more O at 3.57 Å]", "K2": "8 O at 2.78 to 3.23 Å [2 more O at 3.63 Å]", "K3": "8 O (6 at 2.77 to 2.87 and 2 at 3.37 Å) [4 more O at 3.92 to 3.97 Å]", "Ca": "6 O at 2.36 Å", "Y": "6 O (3 at 2.21 and 3 at 2.31 Å) [YO₆ octahedron, angles 76 to 102°]", "B1": "4 O at 1.47 Å", "B2 and B3": "3 O at 1.33 to 1.40 Å", "O1 and O3": "2 B at 1.38 to 1.47 Å (124 to 125° apart) and 2 K at 2.72 to 2.86 Å", "O2": "2 B at 1.40 Å (122° apart) and 2 K at 3.05 and 3.37 Å", "O4": "1 B at 1.33 Å, 1 Y at 2.31 Å, 1 Ca at 2.36 Å and 1 K at 3.23 Å", "O5": "1 B at 1.34 Å, 1 Y at 2.21 Å and 2 K at 2.78 and 2.87 Å"}, "shortest_distances_of_other_pairs_Å": {"K–B": 3.18, "Ca–Y": 3.31, "K–Y": 3.93}, "lowest_mixture_of_other_formulas": [{"formula": "K2B4O7", "space_group": "P-1", "share_of_atoms": 0.65, "formation_energy_eV_per_atom": -2.569, "structure_is_from": "the Materials Project"}, {"formula": "YBO3", "space_group": "Cmcm", "share_of_atoms": 0.182, "formation_energy_eV_per_atom": -3.377, "structure_is_from": "the Materials Project"}, {"formula": "KBO2", "space_group": "R-3c", "share_of_atoms": 0.091, "formation_energy_eV_per_atom": -2.467, "structure_is_from": "the Materials Project"}, {"formula": "KCa4(BO3)3", "space_group": "Ama2", "share_of_atoms": 0.077, "formation_energy_eV_per_atom": -3.029, "structure_is_from": "the Materials Project"}], "energy_above_that_mixture_meV_per_atom": 2}, "measured": ["Measured at an unlisted temperature: a = 13.218 Å and c = 14.949 Å (Mutailipu et al., Journal of the American Chemical Society, 2017; COD 4126815). The relaxed volume is 1.1% larger. In the measured cell, the relaxed fractional coordinates put every atom within 0.04 Å of its measured place.", "Measured: volume 13.71 Å³/atom (296 K, diffraction)."], "structure": {"cell": {"a": 13.296, "c": 14.939}, "sites": [["K", "3a", 0, 0, 0], ["K", "9d", 0.4924, 0, 0], ["K", "9e", 0.4657, 0, 0.5], ["Ca", "3b", 0, 0, 0.5], ["Y", "6c", 0, 0, 0.2785], ["B", "9d", 0.7505, 0, 0], ["B", "18f", 0.0804, 0.5578, 0.2748], ["B", "18f", 0.0963, 0.8687, 0.1382], ["O", "18f", 0.0041, 0.8178, 0.0797], ["O", "18f", 0.0096, 0.4899, 0.204], ["O", "18f", 0.0321, 0.5951, 0.3394], ["O", "18f", 0.0589, 0.1425, 0.6129], ["O", "18f", 0.0578, 0.1628, 0.2027]], "relaxed_in": "r²SCAN", "before_relaxation": {"source": "a measured one from the Crystallography Open Database", "space_group": "R32", "cell": {"a": 13.218, "c": 14.949}, "sites": [["K", "3a", 0, 0, 0], ["K", "9d", 0.49, 0, 0], ["K", "9e", 0.4637, 0, 0.5], ["Ca", "3b", 0, 0, 0.5], ["Y", "6c", 0, 0, 0.2783], ["B", "9d", 0.7512, 0, 0], ["B", "18f", 0.0804, 0.5567, 0.2758], ["B", "18f", 0.0963, 0.8691, 0.1378], ["O", "18f", 0.0041, 0.8177, 0.0794], ["O", "18f", 0.0086, 0.4884, 0.2059], ["O", "18f", 0.0322, 0.5951, 0.3394], ["O", "18f", 0.0592, 0.1426, 0.6132], ["O", "18f", 0.0593, 0.1634, 0.2031]]}}, "notes_on_the_results": {"notes": ["Through its 6 O, Ca shares faces with 2 Y, and corners with 6 B. Through its 6 O, Y shares a face with 1 Ca, and corners with 6 B. Through its 4 O, B1 shares corners with 4 B (B–O–B 124 to 125°). Through its 3 O, B2 shares corners with 1 Ca, 1 Y and 2 B (B–O–B 122 to 125°). Through its 3 O, B3 shares corners with 1 Y and 2 B (B–O–B 122 to 124°). That count leaves out K.", "The formation energy is relative to bcc K, fcc Ca, hcp Y (ferromagnetic in r²SCAN, unlike the real metal; the moments lower that metal by about 40 meV per Y atom), α-rhombohedral B and O₂ molecules.", "The relaxed crystal is itself among the listed phases, and the Materials Project or the COD lists a sample in its space group.", "No moments survive from a start with parallel spins.", "The band gap is indirect, from the zone-boundary point k = (0.5, 0.5, 0) to Γ. The least direct gap lies at Γ. Here k is in the reciprocal axes of the conventional cell."]}, "run_times": {"relaxation_and_ground_state": ["The learned potential PET-MAD, first guess at the structure, which DFT may not use (55 atoms): 13 s on 4 vCPUs (Intel Xeon).", "r²SCAN single point, 2 runs (55 atoms): 22 s (3×3×3 k-mesh, spin-polarised) and 26 s (54 k-points) on 16 vCPUs (AMD EPYC).", "r²SCAN relaxation (55 atoms, 3×3×3 k-mesh, 6 steps): 25 s on 16 vCPUs (AMD EPYC).", "r²SCAN single point with band energies, 2 runs (55 atoms, 3×3×3 k-mesh): 23 s (bands at 9 k-points) and 56 s (bands at 28 k-points) on 16 vCPUs (AMD EPYC).", "Together these used 41 vCPU-minutes."]}}